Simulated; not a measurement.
{"formula": "Ca2MgAu4Zn3", "space_group": "P-4m2", "property": "orbital make-up of the electronic states", "method": {"name": "r²SCAN, with Löwdin's projections of the states", "program": "our DFT code", "known_error": "In our tests on 61 crystals, our DFT code and VASP agreed within 0.05 eV on a centre and 1 point on a share nine times in ten, but another choice of orbitals often changes a share by 10 to 60% of itself, and typically moves a centre by 0.1 eV, or by 0.3 for an early metal's d and 0.7 for a metal's p."}, "notes": ["Our DFT code projects the states on free atoms' orbitals, made orthogonal by Löwdin's method, and our own script averages over energy, so counts and shares are approximate.", "A shell's centre is the mean energy of the middle 80% of its filled states, over all its element's atoms, and its marks are the means around their 10% and 90% points. Its count includes its share of the bonds, so a formally empty shell has one too.", "In our tests against measurement (in arXiv:1505.05245 and arXiv:2007.11150), r²SCAN put the d states of Zn and Cd 1.6 to 3.2 eV too high.", "Energies are from the Fermi level, and states are counted down to −12 eV, or −17 for Zn 3d. A shell may have gaps between its marks, so its centre is a mean and needn't be a level. Weight in a distant band can pull a mark far out, and the centre too.", "Densities of states are of both spins, and are converged to about 5%, except beside narrow peaks and in dips. Those at the Fermi level are averaged over about 0.1 eV, so beside a steep edge they take in its tail.", "The empty d shell of Ca is projected on for the shares, and not for the counts.", "The d shell of Ca is wide enough to take in part of the neighbours' states, so its weight at the Fermi level can be too high.", "These states are calculated without spin–orbit coupling, which would split Au 5d."], "caution": "Some of these results are doubtful; see the notes after them.", "structure": {"cell": {"a": 4.301, "c": 11.1}, "sites": [["Ca", "2g", 0, 0.5, 0.2645], ["Mg", "1a", 0, 0, 0], ["Au", "1c", 0.5, 0.5, 0.5], ["Au", "1d", 0, 0, 0.5], ["Au", "2g", 0, 0.5, 0.8557], ["Zn", "1b", 0.5, 0.5, 0], ["Zn", "2g", 0, 0.5, 0.6295]], "relaxed_in": "r²SCAN", "starting_structure": "a calculated one from the Alexandria database"}, "values": {"filled_shells": {"Au 5d": {"electrons_per_atom": 9.8, "centre_eV": -4.92, "lower_mark_eV": -6.4, "upper_mark_eV": -3.9}, "Zn 3d": {"electrons_per_atom": 10.0, "centre_eV": -7.55, "lower_mark_eV": -7.8, "upper_mark_eV": -6.6}}, "states_at_the_fermi_level_per_eV_per_atom": 0.37, "mean_states_per_eV_per_atom_in_ranges_from_the_fermi_level": {"−1.5 to 0 eV": 0.32, "−0.3 to 0 eV": 0.36, "0 to 0.3 eV": 0.44, "0 to 1.5 eV": 0.45}, "shares_at_the_fermi_level_percent": {"Ca 3d": 24, "Au 5d": 6, "the rest": 70}, "states_at_the_fermi_level_per_eV_per_atom_of_its_element": {"Ca 3d": 0.44, "Au 5d": 0.053, "Zn 3d": 0.005}}, "ground_state": {"method": "r²SCAN", "program": "our DFT code", "energy_above_hull_meV_per_atom": 45, "magnetic_order": "none"}, "notes_on_the_results": {"notes": ["Within 1.5 eV of the Fermi level the density of states, per eV and atom and averaged over about 0.1 eV, is highest (0.49) at +1.00 eV. Within 1.5 eV of the Fermi level it is lowest (0.18) at −1.45 eV.", "The rest of the states lies in shells that aren't named, such as most elements' outer s, or in no orbital, as between the atoms. At the Fermi level it is so large that the named shells are a poor description. Most metals' empty p shells aren't projected on, so their neighbours' counts and shares take in part of that weight."]}, "run_times": {"this_property": ["Our DFT code, r²SCAN single point with density of states, 2 runs (10 atoms, 256 k-points, 1,350-point k-mesh for the density of states): 28 to 30 s each on 16 vCPUs (AMD EPYC).", "Of these, the runs added for the analysis of the shells (methods run: r²SCAN) used 7.5 vCPU-minutes.", "Of these, the runs added for the analysis of the Fermi level (methods run: r²SCAN) used 8.0 vCPU-minutes.", "A calculation may also rest on runs that weren't added for it."]}}